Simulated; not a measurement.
{"material": "amorphous SiO₂/largely crystalline HfO₂ with an oxide layer of 50% Hg and 50% Zr", "family": "dipole layers between amorphous silica and largely crystalline hafnia", "design": {"dopant": "Zr", "codopant": "Hg", "share": 50}, "added_cations_1e14_per_cm2": {"Hg": 3.63, "Zr": 3.63}, "method": "Learned potentials made this structure. NEP89 quenched the two films, and PET-MAD relaxed them, and then, with every mass set to 25 u, melted the middle of the stack at 5000 K, held it at 3200 K for 4.5 ps, cooled it to 1400 K in 9 ps and then to 100 K, and relaxed it. r²SCAN at 500 eV (PAW, Γ point, dipole correction) then relaxed it for up to 12 steps, towards 0.12 eV/Å. Atoms tagged 0 stayed where the potentials put them, and those tagged 2 moved as one body. The undoped stacks' and crystalline oxides' values were calculated beforehand in the DFT code, with the same PAW files. A threshold shift is the vacuum step of a blank, which is the same stack with a layer of HfO₂, less this stack's.", "check_against_measurements": "This method missed its check: for six elements, differences between mean shifts were 0.32 V off, where 0.25 was allowed and predicting no change gives 0.44. That supports a large change's direction, and not its size. The other quantities are unchecked. No measured shift was compared for Hg. No measured shift was compared for Zr.", "limits": "There is no silicon channel, gate metal or fixed charge, and the layer was put at the interface by hand. The potentials have no explicit long-range electrostatics. PET-MAD's energies favour large dipoles more than r²SCAN's do, so it probably exaggerates differences between layers. The slab's free faces can set its gap. The melt's height is fixed by an assumed volume for each oxide, which the added thickness mostly repeats.", "note": "This is one small glass. Its step scatters from glass to glass by 0.6 to 1.2 V, depending on the layer, so only the mean of many is a prediction. A state's shares are as the DFT code divides it among the atoms, and another division would give other shares.", "zero_of_the_shifts": "The blank only adds HfO₂ to HfO₂, which should shift nothing, yet its vacuum step lies 0.26 ± 0.05 V from that of the stack with no layer, for an unknown cause. So the zero of these shifts is unsure by about that much, and those from the blank were mostly more negative than the measured ones.", "left_out_of_the_mean_because": "the gap was under 0.2 eV", "r2SCAN": {"vacuum_step_hafnia_less_silica_eV": -1.045, "slab_gap_eV": 0.027, "highest_filled_state_shares": {"Si": 0.0, "O": 0.89, "Hf": 0.03, "Hg": 0.07, "Zr": 0.0}, "lowest_empty_state_shares": {"Si": 0.01, "O": 0.85, "Hf": 0.03, "Hg": 0.11, "Zr": 0.01}, "threshold_shift_V": -0.359, "largest_force_left_eV_per_angstrom": 0.063, "dopants": {"Hg": {"effective_coordination_number": 1.65, "oxygen_bond_angstrom": 2.05, "share_of_its_oxygens_on_Si": 0.33, "share_of_its_oxygens_on_Hf": 0.67}, "Zr": {"effective_coordination_number": 5.0, "oxygen_bond_angstrom": 2.061, "share_of_its_oxygens_on_Si": 0.27, "share_of_its_oxygens_on_Hf": 0.73}}, "Si_O_Si_bridges": 42, "oxygens_on_one_Si": 13, "O_O_bonds": 0}, "structure_from_the_learned_potentials": {"cell_angstrom": [10.5, 10.5, 29.0], "elements": "Si O Si O O Si Si O Si O O O O Si O Si O O O O Si O Si O O Si Si Si O O O O Si O O Si O O O Si O O O Si O Si O O O O O O O Si Si O O O O O O O Si Si Si O Si O O Si O O O Hf O O O Hf Hf O Hf O O O O O O O O O O Hf O O O Hf O O O Hf O O O O O Hf O O O Hf O Hf O Hf Hf O Hf O O O O O Hf Hf O Hf Hf O O O Hf O Hf Hf O O Hf O O O Hf O Hf Hf O O O O O O O O O Hg O Hg O Hg Zr Zr O Zr Zr Hg", "tags": "00001100011011111111101000011110101011010100110101001100111000000000110012211121221212212221111111212211222122122122121112221111221221122122211111111111111111111111", "positions_angstrom": [[4.75, 7.036, 8.585], [2.42, 5.132, 5.839], [0.911, 1.338, 6.104], [9.968, 1.146, 5.335], [3.966, 8.263, 15.806], [7.266, 5.604, 9.28], [4.015, 5.354, 6.216], [6.361, 6.863, 8.795], [9.177, 10.267, 5.768], [10.097, 7.615, 9.576], [3.628, 1.571, 11.678], [8.077, 5.046, 7.937], [2.488, 3.665, 17.577], [4.484, 0.394, 11.026], [6.329, 4.594, 10.188], [0.641, 8.186, 12.736], [5.977, 10.407, 15.977], [10.326, 6.748, 12.035], [4.601, 0.744, 9.43], [2.393, 4.169, 10.467], [1.531, 4.821, 9.283], [4.184, 5.686, 7.825], [2.942, 8.287, 10.703], [8.884, 2.545, 8.049], [4.571, 6.675, 5.428], [6.017, 2.934, 6.191], [1.333, 4.062, 6.432], [7.206, 1.195, 11.258], [2.036, 7.666, 11.859], [4.908, 4.288, 12.495], [3.749, 9.524, 11.324], [9.097, 10.41, 7.408], [8.069, 4.749, 17.242], [2.568, 8.235, 5.447], [1.985, 8.842, 9.487], [8.727, 3.839, 7.076], [0.232, 9.556, 11.863], [7.142, 1.209, 9.619], [7.56, 3.459, 5.987], [9.846, 6.338, 10.564], [10.188, 4.301, 6.439], [6.972, 2.676, 11.831], [1.618, 2.688, 5.598], [0.97, 7.788, 8.8], [1.777, 6.36, 8.83], [10.13, 0.463, 11.389], [4.386, 8.223, 7.524], [8.582, 0.658, 11.91], [6.209, 0.022, 7.443], [9.948, 0.635, 9.783], [0.701, 8.116, 7.266], [10.209, 9.089, 5.247], [0.014, 4.958, 9.934], [4.337, 3.819, 13.993], [6.171, 10.5, 5.813], [0.667, 1.459, 7.703], [8.266, 6.135, 10.419], [6.643, 4.135, 16.815], [4.07, 7.304, 10.028], [5.818, 1.536, 5.352], [7.659, 10.104, 5.238], [1.819, 3.884, 7.954], [4.148, 8.184, 5.902], [5.887, 1.155, 8.553], [1.2, 8.951, 5.961], [4.926, 4.071, 5.799], [9.696, 1.158, 8.294], [5.078, 9.391, 5.312], [7.448, 4.943, 12.724], [6.368, 4.184, 11.786], [1.77, 10.483, 5.973], [5.759, 2.565, 7.762], [1.724, 7.924, 20.104], [4.325, 2.522, 23.338], [0.325, 9.526, 21.75], [8.035, 8.563, 17.424], [6.978, 0.668, 20.204], [4.11, 9.439, 19.74], [6.991, 7.772, 22.235], [9.888, 8.176, 13.877], [4.328, 6.021, 23.337], [3.182, 0.773, 23.76], [2.918, 6.314, 17.415], [5.624, 7.771, 23.708], [9.259, 3.601, 17.602], [0.327, 6.024, 21.75], [5.575, 9.525, 21.752], [0.237, 7.987, 16.684], [0.372, 4.272, 23.705], [8.101, 2.522, 21.946], [8.103, 6.023, 21.945], [0.768, 3.796, 18.494], [4.255, 7.437, 19.842], [6.991, 7.785, 20.158], [4.294, 4.954, 19.237], [4.458, 4.802, 17.15], [7.25, 1.611, 17.965], [9.524, 8.302, 19.596], [8.431, 4.272, 23.758], [6.001, 6.08, 19.56], [5.572, 2.524, 21.751], [3.183, 7.773, 23.759], [1.777, 4.335, 20.114], [7.189, 8.156, 15.003], [0.322, 2.521, 21.747], [9.577, 2.521, 23.334], [3.181, 4.273, 23.762], [5.675, 9.369, 18.502], [5.623, 4.271, 23.707], [9.579, 9.521, 23.338], [9.714, 0.092, 15.877], [9.576, 6.021, 23.335], [0.375, 0.773, 23.707], [5.962, 2.279, 19.492], [1.74, 4.273, 22.234], [2.853, 9.523, 21.948], [0.684, 9.68, 19.572], [5.575, 6.022, 21.75], [3.383, 1.136, 16.228], [6.634, 4.122, 20.092], [0.586, 5.811, 18.426], [8.433, 0.774, 23.762], [4.327, 9.523, 23.336], [6.99, 0.772, 22.236], [1.76, 6.102, 14.584], [7.74, 9.474, 19.276], [2.128, 7.424, 15.856], [7.976, 1.976, 15.542], [2.85, 2.523, 21.949], [2.854, 6.021, 21.948], [9.161, 8.783, 15.568], [5.623, 0.774, 23.709], [1.74, 0.772, 22.233], [2.62, 6.163, 19.424], [1.723, 8.734, 14.093], [8.102, 9.523, 21.954], [1.742, 7.772, 22.234], [5.229, 2.581, 14.5], [8.433, 7.77, 23.761], [0.374, 7.774, 23.706], [6.989, 4.272, 22.234], [9.448, 0.137, 18.812], [6.07, 1.841, 16.155], [9.201, 1.459, 17.247], [1.588, 0.793, 20.182], [0.71, 1.842, 17.826], [4.822, 2.679, 17.72], [2.574, 9.806, 18.425], [2.777, 3.42, 13.665], [0.57, 1.68, 11.915], [8.821, 5.855, 16.304], [4.37, 4.943, 15.15], [7.988, 5.672, 18.633], [0.221, 4.899, 14.077], [5.956, 0.271, 11.696], [7.278, 6.542, 13.863], [4.275, 1.056, 19.596], [8.928, 3.134, 14.092], [5.776, 8.522, 16.551], [9.509, 6.98, 18.124], [5.64, 6.504, 17.553], [2.884, 1.527, 18.068], [2.199, 2.827, 11.898], [2.573, 10.376, 14.933]]}, "structure_after_r2SCAN": {"cell_angstrom": [10.5, 10.5, 29.0], "elements": "Si O Si O O Si Si O Si O O O O Si O Si O O O O Si O Si O O Si Si Si O O O O Si O O Si O O O Si O O O Si O Si O O O O O O O Si Si O O O O O O O Si Si Si O Si O O Si O O O Hf O O O Hf Hf O Hf O O O O O O O O O O Hf O O O Hf O O O Hf O O O O O Hf O O O Hf O Hf O Hf Hf O Hf O O O O O Hf Hf O Hf Hf O O O Hf O Hf Hf O O Hf O O O Hf O Hf Hf O O O O O O O O O Hg O Hg O Hg Zr Zr O Zr Zr Hg", "tags": "00001100011011111111101000011110101011010100110101001100111000000000110012211121221212212221111111212211222122122122121112221111221221122122211111111111111111111111", "positions_angstrom": [[4.75, 7.036, 8.585], [2.42, 5.132, 5.839], [0.911, 1.338, 6.104], [9.968, 1.146, 5.335], [3.85, 8.458, 15.644], [7.26, 5.598, 9.249], [4.015, 5.354, 6.216], [6.361, 6.863, 8.795], [9.177, 10.267, 5.768], [10.077, 7.603, 9.54], [3.52, 1.537, 11.682], [8.077, 5.046, 7.937], [2.437, 3.8, 17.268], [4.434, 0.4, 11.025], [6.333, 4.551, 10.104], [0.615, 8.189, 12.656], [5.966, 10.542, 15.804], [10.311, 6.741, 11.983], [4.593, 0.756, 9.438], [2.373, 4.159, 10.447], [1.52, 4.822, 9.265], [4.184, 5.686, 7.825], [2.942, 8.28, 10.684], [8.884, 2.545, 8.049], [4.571, 6.675, 5.428], [6.017, 2.934, 6.191], [1.333, 4.062, 6.432], [7.156, 1.188, 11.255], [2.015, 7.648, 11.824], [4.815, 4.322, 12.29], [3.742, 9.506, 11.326], [9.097, 10.41, 7.408], [8.023, 4.889, 16.919], [2.568, 8.235, 5.447], [1.982, 8.847, 9.482], [8.727, 3.839, 7.076], [0.182, 9.535, 11.772], [7.127, 1.196, 9.628], [7.56, 3.459, 5.987], [9.82, 6.326, 10.513], [10.188, 4.301, 6.439], [6.976, 2.692, 11.817], [1.618, 2.688, 5.598], [0.97, 7.788, 8.8], [1.777, 6.364, 8.847], [10.064, 0.455, 11.385], [4.386, 8.223, 7.524], [8.517, 0.619, 11.914], [6.209, 0.022, 7.443], [9.928, 0.672, 9.792], [0.701, 8.116, 7.266], [10.209, 9.089, 5.247], [-0.006, 4.945, 9.904], [4.236, 3.974, 13.804], [6.171, 10.5, 5.813], [0.667, 1.459, 7.703], [8.242, 6.123, 10.409], [6.61, 4.271, 16.466], [4.072, 7.298, 10.028], [5.818, 1.536, 5.352], [7.659, 10.104, 5.238], [1.819, 3.884, 7.954], [4.148, 8.184, 5.902], [5.887, 1.155, 8.553], [1.2, 8.951, 5.961], [4.926, 4.071, 5.799], [9.696, 1.158, 8.294], [5.078, 9.391, 5.312], [7.336, 4.967, 12.685], [6.318, 4.185, 11.697], [1.77, 10.483, 5.973], [5.759, 2.565, 7.762], [1.644, 8.034, 19.823], [4.258, 2.636, 23.054], [0.257, 9.64, 21.465], [7.954, 8.644, 17.21], [6.901, 0.791, 19.926], [4.07, 9.557, 19.516], [6.924, 7.886, 21.951], [9.882, 8.163, 13.808], [4.26, 6.135, 23.052], [3.114, 0.887, 23.475], [2.874, 6.446, 17.198], [5.557, 7.885, 23.423], [9.226, 3.751, 17.251], [0.26, 6.138, 21.465], [5.508, 9.639, 21.467], [0.176, 8.211, 16.598], [0.305, 4.386, 23.42], [8.034, 2.636, 21.662], [8.036, 6.137, 21.66], [0.718, 3.939, 18.172], [4.189, 7.56, 19.586], [6.932, 7.89, 19.881], [4.239, 5.069, 18.97], [4.369, 4.936, 16.88], [7.221, 1.816, 17.718], [9.451, 8.428, 19.387], [8.364, 4.386, 23.473], [5.935, 6.199, 19.285], [5.505, 2.638, 21.466], [3.116, 7.887, 23.474], [1.701, 4.421, 19.828], [7.108, 8.327, 14.751], [0.254, 2.635, 21.462], [9.509, 2.635, 23.05], [3.113, 4.387, 23.478], [5.614, 9.48, 18.259], [5.555, 4.385, 23.422], [9.512, 9.635, 23.053], [9.62, 0.213, 15.626], [9.509, 6.135, 23.05], [0.308, 0.887, 23.422], [5.894, 2.418, 19.235], [1.673, 4.387, 21.949], [2.786, 9.637, 21.663], [0.602, 9.774, 19.278], [5.508, 6.136, 21.466], [3.342, 1.26, 15.987], [6.586, 4.248, 19.82], [0.536, 5.94, 18.156], [8.366, 0.888, 23.477], [4.26, 9.637, 23.052], [6.923, 0.886, 21.952], [1.597, 6.223, 14.52], [7.667, 9.599, 19.04], [2.011, 7.576, 15.738], [7.93, 2.059, 15.255], [2.783, 2.637, 21.664], [2.787, 6.135, 21.663], [9.059, 8.896, 15.411], [5.556, 0.888, 23.424], [1.672, 0.886, 21.948], [2.562, 6.272, 19.194], [1.663, 8.843, 13.953], [8.035, 9.637, 21.669], [1.674, 7.886, 21.949], [5.116, 2.745, 14.342], [8.366, 7.884, 23.477], [0.307, 7.888, 23.421], [6.922, 4.386, 21.949], [9.377, 0.24, 18.53], [6.026, 1.991, 15.933], [9.158, 1.598, 16.998], [1.502, 0.933, 19.888], [0.652, 1.971, 17.552], [4.77, 2.827, 17.48], [2.5, 9.951, 18.201], [2.668, 3.548, 13.555], [0.45, 1.685, 11.98], [8.763, 6.05, 16.028], [4.302, 5.168, 14.88], [7.913, 5.767, 18.336], [0.098, 4.984, 13.986], [5.89, 0.317, 11.733], [7.187, 6.652, 13.694], [4.21, 1.167, 19.328], [8.874, 3.123, 13.699], [5.697, 8.622, 16.312], [9.438, 7.092, 17.948], [5.573, 6.632, 17.279], [2.826, 1.664, 17.812], [2.101, 2.818, 11.849], [2.545, 10.49, 14.709]]}, "run_times": ["melt and quench of 2 cells with the learned potential PET-MAD, 64 runs (164 atoms): 2,432 to 6,068 s each on 4 vCPUs (AMD EPYC, Intel Xeon).", "r²SCAN relaxation, 117 runs (164 atoms): 139 to 2,108 s each on 16 vCPUs (AMD EPYC, Intel Xeon).", "HSE06 single point, 2 runs (164 atoms): 415 to 482 s each on 16 vCPUs (AMD EPYC)."]}